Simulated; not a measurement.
{"formula": "Ag2HgGeTe2Se2", "space_group": "C2", "property": "Seebeck coefficient against doping and temperature", "of": {"carriers": "holes"}, "method": {"name": "Boltzmann equation at a constant relaxation time, on r²SCAN's bands with spin–orbit coupling and without rVV10", "program": "The DFT code and BoltzTraP2 26.3.1", "known_error": "In our tests on six undoped semimetals at 300 K, it had the wrong sign in four, and missed the measured coefficients by 9 to 177 μV/K. In later tests with the DFT code on ScAs and WSi₂, whose bands overlap by over 1 eV, it had the right signs, and missed their small coefficients by up to 7 μV/K. In our tests on 18 doped crystals with gaps under 1 eV in r²SCAN, it missed 76 measured coefficients by 24 μV/K in the median, and nine in ten by under 100."}, "notes": ["BoltzTraP2 interpolated the bands from 462 k-points that symmetry leaves distinct, and misses further points near the edges by about 3 meV.", "The undoped values hang on the gap, and the coefficient above all on the assumption that electrons and holes have the same relaxation time.", "Each mass is that of one parabolic band with as many holes and the same conductivity or Seebeck coefficient. Those are of the holes alone, and count the undoped crystal's own among them.", "The values without an axis are for grains of all orientations side by side. In so low a symmetry the axes are the conductivity's principal ones, which are found anew at each doping and temperature.", "While one sign of carrier conducts, the coefficient depends on how the relaxation time changes with energy, and not on its length. The second set of values has scattering in proportion to the density of states, which in doped crystals missed measurements by more, nearly always falling short, and sometimes had the wrong sign.", "Doping only moves the Fermi level in the static crystal's bands, which is crude at 10²¹ per cm³. Phonon drag and polarons are left out, and whether the crystal can be so doped or so heated isn't calculated.", "The remaining notes are on the crystal's structure and ground state.", "The ground state's two gaps alone don't show whether spin–orbit coupling has inverted the bands.", "r²SCAN+rVV10 puts Cu's and Ag's filled d levels too high, so such a compound's gap is typically 0.6 to 1.1 eV too narrow, and can close."], "caution": "Some of these results are doubtful; see the notes after them.", "values": {"net_doping_per_cm3": [1e+18, 1e+19, 1e+20, 1e+21], "seebeck_coefficient_microvolt_per_K": {"300 K": [312, 222, 117, 61], "600 K": [-83, 220, 216, 104], "900 K": [-111, -23, 254, 137]}, "seebeck_coefficient_with_scattering_by_density_of_states_microvolt_per_K": {"300 K": [-77, 95, 32, 7], "600 K": [-153, -167, 43, 24], "900 K": [-105, -124, -90, 33]}, "seebeck_coefficient_by_axis_microvolt_per_K": {"best conducting": {"300 K": [312, 202, 99, 66], "600 K": [-44, 223, 191, 110], "900 K": [-72, 19, 236, 141]}, "second": {"300 K": [314, 242, 133, 52], "600 K": [-84, 235, 234, 94], "900 K": [-107, -12, 269, 127]}, "third": {"300 K": [304, 258, 132, 65], "600 K": [-142, 189, 238, 111], "900 K": [-161, -88, 260, 145]}}, "conductivity_over_relaxation_time_1e18_per_ohm_m_s": {"300 K": [0.069, 0.53, 3.9, 31], "600 K": [0.48, 0.54, 3.6, 29], "900 K": [1.7, 1.5, 3.4, 26]}, "conductivity_over_relaxation_time_by_axis_1e18_per_ohm_m_s": {"best conducting": {"300 K": [0.12, 0.91, 5.5, 36], "600 K": [0.59, 0.74, 4.7, 34], "900 K": [1.8, 1.6, 4.0, 31]}, "second": {"300 K": [0.055, 0.44, 3.8, 33], "600 K": [0.48, 0.52, 3.8, 31], "900 K": [1.7, 1.5, 3.7, 28]}, "third": {"300 K": [0.031, 0.25, 2.3, 23], "600 K": [0.38, 0.35, 2.3, 22], "900 K": [1.5, 1.3, 2.4, 20]}}, "undoped_seebeck_coefficient_microvolt_per_K": {"300 K": -168, "600 K": -119, "900 K": -119}, "undoped_seebeck_coefficient_with_scattering_by_density_of_states_microvolt_per_K": {"300 K": -248, "600 K": -143, "900 K": -103}, "undoped_seebeck_coefficient_by_axis_microvolt_per_K": {"best conducting": {"300 K": -114, "600 K": -83, "900 K": -81}, "second": {"300 K": -198, "600 K": -121, "900 K": -116}, "third": {"300 K": -240, "600 K": -171, "900 K": -166}}, "undoped_conductivity_over_relaxation_time_1e18_per_ohm_m_s": {"300 K": 0.049, "600 K": 0.53, "900 K": 1.7}, "undoped_conductivity_over_relaxation_time_by_axis_1e18_per_ohm_m_s": {"best conducting": {"300 K": 0.07, "600 K": 0.63, "900 K": 1.8}, "second": {"300 K": 0.046, "600 K": 0.53, "900 K": 1.8}, "third": {"300 K": 0.033, "600 K": 0.43, "900 K": 1.6}}, "undoped_carriers_of_each_sign_per_cm3": {"300 K": 1.5e+17, "600 K": 2.3e+18, "900 K": 1e+19}, "fermi_level_below_the_valence_band_top_eV": {"300 K": [-0.05, 0.01, 0.11, 0.3], "600 K": [-0.13, -0.06, 0.07, 0.27], "900 K": [-0.18, -0.14, 0.0, 0.24]}, "conductivity_mass_in_electron_masses": {"300 K": [0.46, 0.53, 0.72, 0.91], "600 K": [0.69, 0.7, 0.79, 0.98], "900 K": [0.85, 0.86, 0.89, 1.1]}, "seebeck_mass_in_electron_masses": {"300 K": [0.46, 0.54, 0.94, 2.1], "600 K": [0.94, 0.97, 1.2, 1.9], "900 K": [1.3, 1.3, 1.5, 1.8]}, "highest_power_factor_over_relaxation_time_1e10_W_per_m_K2_s": {"300 K": 12, "600 K": 31, "900 K": 49}, "doping_at_that_power_factor_per_cm3": {"300 K": 1e+21, "600 K": 9e+20, "900 K": 9e+20}, "seebeck_coefficient_at_that_power_factor_microvolt_per_K": {"300 K": 61, "600 K": 108, "900 K": 142}, "with_a_coefficient_of_at_least_100_microvolt_per_K": {"highest_power_factor_over_relaxation_time_1e10_W_per_m_K2_s": {"300 K": 6.2}, "doping_at_that_power_factor_per_cm3": {"300 K": 2e+20}, "seebeck_coefficient_at_that_power_factor_microvolt_per_K": {"300 K": 100}}, "gap_of_these_bands_eV": 0.14}, "structure": {"cell": {"a": 13.499, "b": 6.108, "c": 6.079, "beta": 115.28}, "sites": [["Ag", "4c", 0.2451, 0, 0.2891], ["Hg", "2a", 0, 0.4065, 0], ["Ge", "2b", 0, 0.9214, 0.5], ["Te", "4c", 0.1357, 0.1824, 0.8364], ["Se", "4c", 0.1112, 0.7208, 0.3556]], "relaxed_in": "r²SCAN+rVV10", "starting_structure": "a calculated one from the Open Quantum Materials Database"}, "ground_state": {"method": "r²SCAN+rVV10", "program": "dft", "energy_above_hull_meV_per_atom": 32, "magnetic_order": "none"}, "notes_on_the_results": {"notes": ["The undoped crystal's own electrons and holes change the coefficient by 10 μV/K or more up to 10¹⁸ per cm³ at 300 K, up to 10¹⁹ at 600 K and up to 10²⁰ at 900 K, and the second set's often at heavier doping and lower temperature too. Those values, of which some even have their sign reversed, hang on the gap, and on giving electrons and holes the same relaxation time. r²SCAN usually makes a gap too narrow. HSE06 gives these bands a gap of 0.46 eV.", "The bands have a gap of 0.14 eV, against a gap of 0.24 eV without spin–orbit coupling. A narrow gap or an overlap can change much with the method, and these results with it.", "Within 0.3 eV of their top, the valence bands have maxima at a point near k = (0, 0, 0.03) (one valley, in one spin–orbit branch) and at a point near k = (0, 0.44, 0.5) (2 valleys, in one spin–orbit branch, 0.24 eV lower). Here k is in the reciprocal axes of the conventional cell. Valleys with a barrier of under 15 meV between them count as one. Where the coupling parts the spins, a valley that is named for a point may lie beside it.", "The highest power factor is sought among the dopings of 10¹⁷ to 10²¹ per cm³ that give the coefficient the carriers' own sign, and leave the Fermi level within 0.5 eV of the gap. At 300 K it is still rising at one of those limits. At 300 K its coefficient is under 100 μV/K in size, so the carriers' own conduction of heat would leave a poor thermoelectric.", "The remaining notes are on the crystal's structure and ground state.", "The crystal's relaxation moved far from the starting structure."]}, "run_times": {"this_property": ["r²SCAN single point, 2 runs (8 atoms): 12 s (48 k-points) and 23 s (200 k-points) on 4 vCPUs (AMD EPYC).", "r²SCAN single point with band energies (8 atoms, 96 k-points, bands at 185 k-points): 17 s on 16 vCPUs (AMD EPYC).", "r²SCAN single point with band energies (8 atoms, 96 k-points, bands at 5 k-points): 19 s on 4 vCPUs (AMD EPYC).", "r²SCAN+SOC single point with band energies, 4 runs (8 atoms, 75 k-points): from 28 s (bands at 46 k-points) to 82 s (bands at 202 k-points) on 16 vCPUs (AMD EPYC), summing to 3.7 min.", "BoltzTraP2, band interpolation and Boltzmann transport (8 atoms, 10 bands, 462 irreducible k-points): 24 s on 4 vCPUs (AMD EPYC).", "BoltzTraP2, band interpolation and search for valleys (8 atoms, 10 bands, 462 irreducible k-points): 20 s on 4 vCPUs (AMD EPYC).", "Together these used 71 vCPU-minutes."]}}